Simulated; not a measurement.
{"formula": "La2Rh3AuGa4", "space_group": "P-4m2", "property": "optical response and colour of a metal", "method": {"name": "r²SCAN", "program": "dft", "known_error": "In our tests on 21 metals, its reflectance near 633 nm missed the measured one by 4 percentage points in the median, but by 19 to 28 in copper, TiN and AuAl₂, and in an earlier test by 38 in VN."}, "notes": ["The spectrum is that of independent particles, without local fields or spin–orbit coupling. The free electrons' damping isn't calculated, but taken as 0.1 eV. The transitions between bands are smeared by 0.1 eV, and their lifetimes, which would smooth peaks and dips, are left out.", "A reflectance is a flat surface's at normal incidence, and the colour is that of its mirror reflection in daylight. They and ε are means over polarisations. The film is free-standing and has that mean ε, and the sunlight is AM1.5G. The sphere is far smaller than the wavelength, and a value for a range is a mean over photon energy. The dip is the lowest clear local minimum from 390 to 750 nm, and its place is only rough.", "r²SCAN misplaces the f levels of La, so the transitions from or to them are unreliable.", "The lowest plasmon is taken as the first energy at which ε₁ rises through zero with an ε₂ under 2, or under 5 if that zero is sharp. The strongest peak of energy loss can lie far higher. Over 8 eV ε₁ often grazes zero, so the plasmon can be many eV wide, and another zero could have counted. Its energy hasn't been tested against measurement."], "values": {"unscreened_plasma_energy_of_free_electrons_eV": 4.21, "least_unscreened_plasma_energy_over_polarisations_eV": 2.81, "polarisation_of_plasmon_and_onset": "across c", "lowest_plasmon_eV": 12.92, "interband_onset_eV": null, "reflectance_percent": {"450 nm": 54, "550 nm": 56, "633 nm": 52, "650 nm": 52}, "permittivity_at_633_nm": {"ε1": -1.2, "ε2": 17}, "dip_in_reflectance": {"wavelength_nm": 650, "reflectance_percent": 52}, "interband_ε2": {"0.5 eV": 73, "0.75 eV": 51, "1 eV": 33, "1.25 eV": 22, "1.5 eV": 16, "2 eV": 17, "3 eV": 9.5, "5 eV": 6.2}, "plasmonic_quality_−ε1/ε2_at_633_nm": 0.07, "colour_CIELAB": {"L*": 79, "a*": -3, "b*": 1, "C*": 4}, "sunlight_absorbed_by_an_opaque_piece_percent": 38, "daylight_through_a_10_nm_film_percent": 26, "width_of_hyperbolic_range_eV": 0.0, "absorption_of_a_small_sphere_in_water_um2_per_um3": {"400 to 700 nm": 20, "700 to 1350 nm": 6.5}, "mean_interband_ε2_from_800_to_2500_nm": 36}, "structure": {"cell": {"a": 4.315, "c": 10.351}, "sites": [["La", "2g", 0, 0.5, 0.2526], ["Rh", "1a", 0, 0, 0], ["Rh", "2g", 0, 0.5, 0.6257], ["Au", "1b", 0.5, 0.5, 0], ["Ga", "1c", 0.5, 0.5, 0.5], ["Ga", "1d", 0, 0, 0.5], ["Ga", "2g", 0, 0.5, 0.8669]], "relaxed_in": "r²SCAN", "starting_structure": "a calculated one from the Alexandria database"}, "ground_state": {"method": "r²SCAN", "program": "dft", "energy_above_hull_meV_per_atom": 62, "magnetic_order": "none"}, "notes_on_the_results": {"notes": ["The free electrons' plasma energy is 4.21 eV (4.8 across c and 2.8 along c). The plasmon is given for light polarised across c, where the crystal conducts best. That polarisation's ε₁ first rises through zero at 4.25 eV, but with an ε₂ of 6.3 that is too damped to count as a plasmon. The lowest zero that is sharp, or has little loss, is the plasmon at 12.92 eV.", "For light polarised across c, the ε₂ of the transitions between bands is already over 1 at 0.3 eV, the lowest energy that is looked at, so no onset is given. A clear window, in which it stays under 1 just above the plasmon, is looked for only where the plasmon lies under 5 eV.", "At 633 nm, by axis, ε is −2.4 + 20i across c and 1.2 + 12i along c. Depending on the polarisation, it reflects 56% across c and 43% along c, a contrast of 13 points.", "The absorption of a small sphere of it in water has no strong, clear peak between 0.5 and 5 eV, but rises to 69 μm² per μm³ by 5 eV. The sphere's plasmon needs ε₁ near −3.5 and a small ε₂.", "From 3.60 eV to 4.84 eV, ε₁ is negative for one polarisation and positive for another, and that is the widest of several such stretches. But to count as hyperbolic it has to be larger in size than ε₂ in both, and no such range is 0.05 eV wide. Within that stretch it comes nearest at 3.71 eV, where ε is −0.83 + 6.5i across c and 0.95 + 7.4i along c."]}, "run_times": {"this_property": ["r²SCAN single point with independent-particle optics (10 atoms, 294 k-points, 147-point k-mesh for the optics, 172 bands, k·p interpolation between the k-points): 2.0 min on 4 vCPUs (AMD EPYC)."]}}